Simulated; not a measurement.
{"material": "amorphous Si₇₀C₁₇B₁₃ at 2.314 g/cm³", "nominal_atomic_percent": {"B": 13.0, "C": 17.0, "Si": 70.0}, "how_its_cells_were_made": "Learned potentials (NEPs) cooled 6 melts of about 100 atoms (starting temperature 2800 to 3400 K) at 6.2 to 25 K/ps, at the stated density. Of several coolings of each, the amorphous one of lowest energy was annealed by the learned potential PET-MAD. The amorphous ones were 4 from NEP89 and 2 from the NEP fitted to PBEsol. VASP, in r²SCAN+rVV10 without spin, then relaxed each glass's atoms at 0 K. Springs hindered gas molecules from forming while it was hot. The density is an input. So fast a quench leaves far more dangling bonds than a real film has, and the composition may really crystallise or unmix.", "cells": 6, "density": {"method": "It's an input.", "g_per_cm3": 2.31}, "pressure": {"method": "The static pressure at that density, in r²SCAN+rVV10 by our DFT code.", "known_error": "It was within 1.5 GPa of VASP's in 19 films. It depends on the quench, and isn't a prediction of a deposited film's stress.", "gpa": -4.1}, "thermal_conductivity": {"method": "Calculated by the harmonic theory of Allen and Feldman, in r²SCAN+rVV10 without spin, by our plane-wave PAW DFT code. That relaxed each cell's atoms again at its volume, to 0.003 eV/Å, and found its force constants by perturbation theory, at 500 eV and the k-point (¼, ¼, ¼). They were interpolated to 4×4×4 wavevectors, with the long-ranged forces of the Born charges. Those forces are left out in cells 1, 2, 4, 5 and 6, where the filled and empty levels at that k-point, which may be a defect's, lie within 0.5 eV, and the levels there are smeared by 0.05 eV. A mode's diffusivity sums its couplings to the others by the heat flux, and we gave that sum's delta function a Gaussian's standard deviation of 1.2 to 1.3 meV, which is four spacings of the lower half of the modes. The modes have Bose–Einstein statistics, and the structure is frozen at every temperature. Anharmonicity, the long free paths of sound waves, any electrons' heat and a film's interfaces are left out.", "known_error": "It failed its check, and can read far too low. For 17 films of silicon nitride, silicon and carbon at room temperature, it gave a median 0.7 of the measured value, and 0.4 to 1.0 for eight in ten. It told them apart no better than one constant does. Hydrogenated silicon came out at a third of the measured value, and a bulk diamond-like carbon at under a tenth. Three carbon films read 0.8 to 1.5 at room temperature, and 0.4 to 0.9 at 100 K.", "numerical_tests": "In tests on ten networks' cells, more k-points moved the value at 300 K by 1% or less, and the Born charges' forces by up to 3%. Twice the atoms raised silicon's by 11%. VASP's force constants, with our own sum, agreed within about 1% in one cell.", "cautions": ["Some of these results are doubtful; see the notes after them."], "at_300_k_w_per_m_k": 0.766, "its_standard_error_over_the_cells": 0.01, "by_cell_at_300_k_w_per_m_k": {"1": 0.804, "2": 0.735, "3": 0.735, "4": 0.787, "5": 0.741, "6": 0.797}, "thermal_diffusivity_at_300_k_mm2_per_s": 0.424, "by_temperature_w_per_m_k": {"100 K": 0.419, "150 K": 0.578, "200 K": 0.673, "250 K": 0.73, "300 K": 0.766, "400 K": 0.807, "500 K": 0.828, "600 K": 0.84}, "notes_on_the_results": {"cautions": ["In every cell, halving or doubling the Gaussian changes the value at 100 K by 12 to 17%."]}}, "minimum_thermal_conductivity": {"method": "Cahill and Pohl's formula, for comparison, with the speeds of sound from Voigt's averages of VASP's r²SCAN+rVV10 elastic constants. For those a learned potential proposed how the ions follow a strain.", "known_error": "For 17 films, the value at 300 K was a median 0.75 of the measured one, and 0.55 to 1.5 for eight in ten. It told them apart no better than one constant does.", "longitudinal_and_transverse_speeds_km_per_s": [8.16, 4.89], "at_300_k_w_per_m_k": 1.2, "at_high_temperature_w_per_m_k": 1.5}, "thermodynamics": {"method": "Our harmonic sums over the same r²SCAN+rVV10 modes of our DFT code, at constant volume.", "known_error": "They weren't checked against measurements. They leave out anharmonicity, expansion, the glass transition and the configurational entropy.", "heat_capacity_j_per_g_k": {"100 K": 0.27, "150 K": 0.452, "200 K": 0.595, "250 K": 0.702, "300 K": 0.78, "400 K": 0.883, "500 K": 0.942, "600 K": 0.979}, "vibrational_entropy_at_300_k_j_per_k_and_mole_of_atoms": 16.5, "zero_point_energy_mev_per_atom": 76.3}, "vibrations": {"method": "Our sums over the same harmonic r²SCAN+rVV10 modes and Allen–Feldman diffusivities of our DFT code, with the cells pooled. A participation ratio is 1 where all atoms share a mode's energy equally.", "known_error": "They weren't checked against measurements. In four cells of various glasses, VASP's wavenumbers agreed within about 5 cm⁻¹ (root mean square). So small a cell describes the lowest band poorly, and overstates a localised mode's participation ratio.", "columns": ["per cent of the modes", "their mean diffusivity in mm²/s", "per cent of the conductivity at 300 K", "their mean participation ratio at Γ", "per cent of the infrared intensity at Γ, by the Born charges of cell 3"], "by_wavenumber_per_cm": {"0 to 100": [2.7, 1.821, 15.8, 0.18, 0.3], "100 to 200": [17.9, 0.635, 35.4, 0.42, 3.3], "200 to 300": [15.8, 0.53, 24.2, 0.44, 3.1], "300 to 400": [17.8, 0.344, 15.9, 0.43, 4.7], "400 to 500": [18.8, 0.167, 7.1, 0.32, 6.4], "500 to 600": [7.9, 0.056, 0.9, 0.15, 9.0], "600 to 700": [6.5, 0.034, 0.3, 0.08, 24.5], "700 to 800": [6.0, 0.03, 0.2, 0.08, 42.2], "800 to 900": [3.1, 0.016, 0.0, 0.05, 3.5], "900 to 1000": [1.5, 0.006, 0.0, 0.04, 0.5], "1000 to 1100": [1.4, 0.011, 0.0, 0.04, 1.6], "1100 to 1200": [0.3, 0.0, 0.0, 0.03, 0.0], "1200 to 1300": [0.1, 0.0, 0.0, 0.03, 0.0], "1300 to 1400": [0.1, 0.0, 0.0, 0.02, 0.0], "1400 to 1500": [0.2, 0.0, 0.0, 0.02, 0.9], "1500 to 1600": [0.1, 0.0, 0.0, 0.02, 0.0]}}, "run_times": ["r²SCAN+rVV10 relaxation, perturbation theory and Allen–Feldman sums in our DFT code, 5 runs (97 to 102 atoms): 522 to 743 s each on 16 vCPUs (AMD EPYC).", "r²SCAN+rVV10 relaxation, perturbation theory with a field and Allen–Feldman sums in our DFT code (98 atoms): 725 s on 16 vCPUs (AMD EPYC)."]}